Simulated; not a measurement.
{"formula": "KPaO2Se", "space_group": "P4mm", "property": "refractive index and optical absorption", "method": {"name": "r²SCAN with spin–orbit coupling, by independent particles, with the shift that would give HSE06's gap without the coupling, and without excitons, local fields or phonons", "program": "dft", "known_error": "In our tests it missed 15 measured gaps of compounds of Tl, Pb or Bi by 0.4 eV on average, mostly too low, and eight refractive indices were 4% too high."}, "notes": ["Each transition is smeared by 0.1 eV, which limits how well an onset is placed.", "r²SCAN misplaces the f levels of Pa, so the transitions from or to them are unreliable.", "The remaining notes are on the crystal's structure and ground state.", "Few compounds of Pa have been made, so a missing competing phase is likelier than usual.", "Where empty 5f levels set the gap, that in r²SCAN can be far narrower than a hybrid functional's, and we haven't tested it against measurement.", "With spin–orbit coupling a gap in r²SCAN is usually too narrow, so it needn't be nearer the real one than the gap without."], "values": {"refractive_index_at_long_wavelengths": 2.16, "electronic_permittivity": 4.66, "refractive_index_at_589_nm": 2.27, "refractive_index_at_589_nm_by_polarisation": {"across c": 2.1, "along c": 2.57}, "birefringence_at_long_wavelengths": 0.363, "birefringence_at_589_nm": 0.476, "abbe_number": 13, "onset_of_direct_absorption_at_1_per_μm_eV": 3.24, "onset_above_band_gap_eV": 0.66, "onset_of_direct_absorption_at_10_per_μm_eV": 3.44, "direct_absorption_at_589_nm_per_μm": 0, "efficiency_of_an_ideal_solar_cell_0.5_μm_thick_by_direct_absorption_percent": 2.2}, "structure": {"cell": {"a": 4.304, "c": 5.74}, "sites": [["K", "1a", 0, 0, 0], ["Pa", "1b", 0.5, 0.5, 0.3869], ["O", "2c", 0.5, 0, 0.3571], ["Se", "1b", 0.5, 0.5, 0.8764]], "relaxed_in": "r²SCAN", "starting_structure": "a calculated one from the Alexandria database"}, "ground_state": {"method": "r²SCAN", "program": "dft", "energy_above_hull_meV_per_atom": 62, "magnetic_order": "none"}, "notes_on_the_results": {"notes": ["Every transition is moved up by 1.17 eV, which without the coupling would make the least direct gap 3.30 eV, as in HSE06. The coupling narrows r²SCAN's least direct gap by 0.21 eV, to 1.92 eV, which the shift makes 3.08 eV. It narrows r²SCAN's band gap by 0.41 eV, and the same change turns the 2.99 eV in HSE06 into 2.58 eV.", "Some polarisation reaches 1 per μm at 3.20 eV, and at 3.31 eV all of them do, a spread of 0.11 eV. By axis, it is first reached at 3.31 eV across c and 3.20 eV along c.", "Up to 10 eV, the mean ε₂, smoothed by 0.1 eV, has peaks of 3.5 at 5.7 eV and 7.4 at 7.8 eV.", "Sunlight (AM1.5G) offers 5.2 mA/cm² above the band gap of 2.58 eV, of which a film 500 nm thick on a mirror, with no reflection at its front, absorbs 1.0 by direct transitions. With only the radiative loss of a perfect absorber with that gap, a film's efficiency would be 2.2%. With so indirect a gap a real film also absorbs with a phonon's help, as silicon does, and could be far more efficient.", "Without the coupling, by the same functional and shift, absorption would reach 1 per μm at 3.55 eV, which is 0.56 eV above its band gap of 2.99 eV; the index at 589 nm would be 2.27; the Abbe number would be 13.5; a film's efficiency would be 1.1%."]}, "run_times": {"this_property": ["r²SCAN single point (5 atoms, 96 k-points): 6 s on 4 vCPUs (Intel Xeon).", "HSE06 single point with band energies (5 atoms, 108 k-points, bands at 3 k-points): 26 s on 16 vCPUs (Intel Xeon).", "r²SCAN+SOC single point with band energies (5 atoms, 96 k-points, with a search for the band edges over many further k-points): 10 s on 16 vCPUs (Intel Xeon).", "r²SCAN+SOC single point with independent-particle optics (5 atoms, 245 k-points, 52,920-point k-mesh for the optics, 66 empty bands): 23 min on 32 vCPUs (Intel Xeon).", "r²SCAN single point with independent-particle optics (5 atoms, 245 k-points, 52,920-point k-mesh for the optics, 58 bands): 68 s on 16 vCPUs (AMD EPYC).", "r²SCAN single point with independent-particle optics (5 atoms, 150 k-points, 75-point k-mesh for the optics, 58 bands, k·p interpolation between the k-points): 24 s on 4 vCPUs (Intel Xeon).", "Together these used 13 vCPU-hours."]}}